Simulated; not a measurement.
{"formula": "CdSiO3", "space_group": "C2/c", "property": "band gap", "method": {"name": "HSE06, without phonons or spin–orbit coupling, but for the values that name the coupling", "program": "dft", "known_error": "In our tests on crystals other than halides to which it gave 4 to 6 eV, HSE06 missed 14 measured band gaps by 0.4 eV on average, nearly always too narrow, and 28 edges of absorption by as much, either way."}, "notes": ["HSE06's band edges were sought on its k-mesh, at points where the ground state's bands lie at or near their edges, and where its own levels pointed to a narrower gap. So a place that symmetry doesn't fix is usually taken from those bands, and is only rough.", "Coordinates of k are in the reciprocal axes of the conventional cell."], "caution": "The crystal's structure or ground state is in some doubt; see the notes after the results.", "structure": {"cell": {"a": 9.993, "b": 9.643, "c": 5.213, "beta": 103.82}, "sites": [["Cd", "4e", 0, 0.0986, 0.25], ["Cd", "4e", 0, 0.7117, 0.25], ["Si", "8f", 0.2057, 0.415, 0.2628], ["O", "8f", 0.1281, 0.0935, 0.6656], ["O", "8f", 0.1271, 0.2763, 0.1444], ["O", "8f", 0.155, 0.4624, 0.5324]], "relaxed_in": "r²SCAN", "starting_structure": "a calculated one from the Alexandria database"}, "values": {"band_gap_eV": 4.45, "gap_type": "indirect", "valence_top_at": "near k = (0.08, 0, 0.38)", "conduction_bottom_at": "Γ", "least_direct_gap_eV": 4.63, "least_direct_gap_at": "Γ", "band_gap_with_spin_orbit_eV": 4.45}, "measured": ["Measured on CdSiO3 (P21/c): band gap 5.1 eV (powder, 10 K, synchrotron UV-VUV luminescence excitation edge)."], "ground_state": {"method": "r²SCAN", "program": "dft", "energy_above_hull_meV_per_atom": 21, "band_gap_eV": 3.34, "magnetic_order": "none"}, "notes_on_the_results": {"notes": ["Spin–orbit coupling doesn't change the gap in r²SCAN on this structure, and so is taken not to change HSE06's.", "The remaining notes are on the crystal's structure and ground state.", "The crystal's relaxation moved far from the starting structure.", "The crystal lies 21 meV per atom above another structure of this formula, a measured one (COD 2206022) in space group P2_1/c."]}, "run_times": {"this_property": ["HSE06 single point with band energies (20 atoms, 24 k-points, bands at 5 k-points): 53 s on 16 vCPUs (Intel Xeon).", "r²SCAN+SOC single point with band energies (20 atoms, 40 k-points, with a search for the band edges over many further k-points): 13 s on 16 vCPUs (Intel Xeon).", "Together these used 18 vCPU-minutes.", "Of these, the runs added for a study of the band edges with spin–orbit coupling (methods run: r²SCAN+SOC) used 3.5 vCPU-minutes.", "A calculation may also rest on runs that weren't added for it."]}}